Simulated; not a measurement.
{"step": "Pt(CH2CHCH2)2* + O* → Pt(CH2CHCH2)(CH2CCH2)* + OH*", "face": "Pt(111)", "about": "Part of a network of reactions for the thermal atomic layer deposition of Pt on itself. The slab was cut from the crystal at rev-vdW-DF2's lattice (a = 3.954 Å), and is 6.8 Å thick, with its lowest 50% of atoms held. In rev-vdW-DF2's tests of this slab with Cl, CO and an adatom, a finer k-mesh than the energies' moved an energy of adsorption by up to 0.02 eV (1.5%), a wider cell (where the site was the same) by 0.03 eV (1.7%), and more held layers by 0.04 eV (2.7%), where the percentages are of those energies' mean size.", "method": "Plane-wave PAW DFT in our DFT code. rev-vdW-DF2 made the structures and vibrations, from starts that learned potentials proposed, and r²SCAN+rVV10, optB88-vdW and RPBE are single points on those structures. optB88-vdW is close kin to rev-vdW-DF2, so their agreement shows little, and RPBE has no dispersion, so it binds large fragments too weakly. A star marks what is adsorbed. Each fragment is alone in its cell on a clean face, where a film that grows is crowded and rough. Energies are electronic, with no zero-point energy unless they say so. The slab is Pt76, with its lowest 38 atoms held, in a cell of 1.29 nm² by 25 Å, with a dipole correction. Its k-mesh is 2×2 shifted for structures and 3×3 shifted for energies, which are extrapolated from a Gaussian smearing of 0.2 eV. Each energy had a search for lower electronic states. rev-vdW-DF2's also tested for a magnet, and the other methods have spin only where it found one. Wavenumbers are with the slab held still, so by the reduced mass the stretch of a bond to one of its atoms is too low, by up to about half where that atom is much the lighter. Reactants and products are each at their lowest found, and apart, from runs that aren't among those timed here. For a metal complex that any cycle doses, a whole silane, H2, O2, O3 and N2O, that is only among the forms in which it lands from the gas. Atoms count as bonded within 1.22 times the sum of their covalent radii plus 0.1 Å, and hollows of different stacking aren't told apart.", "search": "The learned potential PET-MAD began 18 scans and 40 guesses with the bonds half made, and refined the lowest, which it also tried at 24 other places. Another learned potential climbed from 32 copies of the lowest tops. DFT tried 3 of the lowest paths, and a lower one may exist. Moves between sites and conformers are taken to be faster than the step. One calculator jumped between all these structures, which is the likely cause of any warning on its trajectory's energy.", "known_errors": ["Against 15 barriers of small molecules on Ru, Rh, Ir and NiAl, derived from measurements (three are those of functionals that match molecular beams, one of them RPBE), the mean absolute error was 0.41 eV (46% of the mean size) in rev-vdW-DF2, 0.50 (55%) in r²SCAN+rVV10, 0.35 (39%) in optB88-vdW and 0.16 (18%) in RPBE. On average rev-vdW-DF2 put the 7 from the gas 0.56 eV (77%) too low, the 5 splittings on the surface 0.29 eV (31%) too low and the 3 recombinations 0.28 eV (22%) too high. In rev-vdW-DF2, 29 differences between them of over 0.2 eV (0.87 on average) were 58% off, and 86% had the right sign. So rev-vdW-DF2 missed our pass mark (0.2 eV and 25%, with differences under 50% off and 85% right in sign). RPBE met it. Trends between faces are barely tested. No measured case had a halogen, a precursor or a large ligand, or was on Mo or a silicide.", "In all 26 whole reactions that were checked against tabulated enthalpies (of metal halides, carbonyls and RuO₄), all four methods put the way from the gaseous precursor to the film too far uphill, by a mean 1.6 to 1.9 eV a molecule (47% to 57% of the mean size). Their spread doesn't show this error, and how it's shared among the steps is unknown.", "A random 162 steps were searched again on PET-MAD alone, about three times as hard and from another seed. In rev-vdW-DF2 its top was over 0.1 eV lower (about 14% of a typical barrier) in 24, and that much higher in 11. Only 10 of the lower ones were converged saddles that lead to the products, and those were at most 0.5 eV lower.", "As a test of the program alone, VASP made r²SCAN+rVV10 single points on the same structures for 1099 steps of smaller fragments without spin. Its barriers differed from our DFT code's by a mean 0.004 eV (0.6% of their mean size), and by at most 0.03."], "outcome": "The top is a saddle that was converged on DFT's forces, with a negative curvature along its mode. DFT relaxations from its two sides gave the structures before and after it. Those could stop at 0.05 eV/Å, so either may be a shelf and no true minimum.", "top_above_the_reactants_eV": {"rev-vdW-DF2": 1.27, "r²SCAN+rVV10": 1.37, "optB88-vdW": 1.36, "RPBE": 1.27, "range": "0.10 eV, 8% of their mean size (0.10 eV without RPBE)"}, "reaction_energy_eV": {"rev-vdW-DF2": 0.04, "r²SCAN+rVV10": 0.04, "optB88-vdW": 0.07, "RPBE": 0.0, "range": "0.07 eV, of values near zero (0.03 eV without RPBE)", "signs": "too near zero to tell"}, "rates": {"about": "By transition-state theory, at kT/h over the highest in free energy of the top and the two sides, with no tunnelling, diffusion or count of equivalent paths. Where two fragments meet, a constant is per site, and is to be multiplied by both coverages. The adsorbate's atoms vibrate harmonically on a rigid slab, with imaginary modes and those under 50 cm⁻¹ raised to that, which understates the entropy of what is loosely bound.", "°C": [200, 300, 400], "forward": {"rev-vdW-DF2_zero_point_change_to_the_top_eV": -0.15, "rev-vdW-DF2_prefactor_over_the_top_at_300_°C_per_s": "3.2e+13", "log10_rate_constant_per_s": {"rev-vdW-DF2": [1.5, 3.6, 5.2], "r²SCAN+rVV10": [0.4, 2.8, 4.4], "optB88-vdW": [0.5, 2.8, 4.5], "RPBE": [1.5, 3.7, 5.2], "range": [1.1, 0.9, 0.8], "range_without_RPBE": [1.1, 0.8, 0.8]}}, "backward": {"rev-vdW-DF2_zero_point_change_to_the_top_eV": -0.12, "rev-vdW-DF2_prefactor_over_the_top_at_300_°C_per_s": "1.1e+13", "log10_rate_constant_per_s": {"rev-vdW-DF2": [1.2, 3.2, 4.7], "r²SCAN+rVV10": [0.1, 2.4, 4.0], "optB88-vdW": [0.6, 2.7, 4.3], "RPBE": [0.8, 2.9, 4.4], "range": [1.1, 0.8, 0.7], "range_without_RPBE": [1.1, 0.8, 0.7]}}}, "in_rev-vdW-DF2": {"apart": {"Pt(CH2CHCH2)2*": "Pt to 3 Pt; C to 1 Pt (×3)", "O*": "O to 3 Pt", "Pt(CH2CHCH2)(CH2CCH2)*": "Pt to 3 Pt; C to 1 Pt (×3)", "OH*": "O to 2 Pt"}, "along_the_path": {"before": {"eV_against_the_top_on_the_structures_mesh": -0.52, "parting_C5–H6_Å": 1.1, "forming_H6–O18_Å": 2.27, "bonded": "Pt to 3 Pt; C to 1 Pt (×3); O to 3 Pt"}, "top": {"eV_against_the_top_on_the_structures_mesh": 0.0, "parting_C5–H6_Å": 1.31, "forming_H6–O18_Å": 1.28, "bonded": "Pt to 4 Pt; C to 1 Pt (×3); O to 2 Pt"}, "after": {"eV_against_the_top_on_the_structures_mesh": -0.81, "parting_C5–H6_Å": 2.27, "forming_H6–O18_Å": 0.98, "bonded": "Pt to 3 Pt; C to 1 Pt (×3); O to 2 Pt"}}, "at_the_top": {"bonds_to_the_slab_Å": {"Pt1–Pt(s)": [2.63, 2.66, 2.86, 2.99], "C5–Pt(s)": [2.11], "C7–Pt(s)": [2.09], "C15–Pt(s)": [2.12], "O18–Pt(s)": [2.04, 2.06]}, "own_bonds_Å": {"Pt1–C2": 2.11, "C2–C5": 1.45, "C5–H6": 1.31, "C5–C7": 1.49, "Pt1–C10": 2.12, "Pt1–C13": 2.18, "C10–C13": 1.42, "C13–C15": 1.47}, "bader_charge_e": -0.31, "bader_charges_e": {"Pt1": 0.21, "C2": -0.07, "C5": -0.2, "C7": -0.06, "C10": -0.07, "C13": -0.04, "C15": -0.04, "O18": -0.78}, "work_function_eV": {"clean": 5.95, "with_it": 4.72}, "d_band_centre_of_the_bonded_atoms_when_clean_eV": -2.18, "largest_move_of_a_slab_atom_Å": 0.32, "wavenumbers_cm-1": "1199i 48 54 85 102 122 162 169 187 259 314 331 364 400 407 440 452 515 522 566 607 675 735 770 785 894 903 948 956 987 996 1001 1020 1044 1070 1129 1176 1190 1198 1313 1359 1372 1413 1416 1458 2922 2949 2957 2988 3016 3020 3030 3038 3110", "structure_Å": "Pt1 0.00 0.00 2.06; C2 -1.78 -0.19 3.18; H3 -2.15 0.83 3.32; H4 -1.59 -0.72 4.12; C5 -2.42 -0.97 2.13; H6 -3.66 -0.63 1.89; C7 -2.30 -2.45 2.13; H8 -3.21 -2.95 2.49; H9 -1.41 -2.83 2.67; C10 0.94 0.58 3.87; H11 0.45 0.14 4.75; H12 1.05 1.67 3.89; C13 1.88 -0.19 3.14; H14 1.98 -1.26 3.36; C15 2.95 0.41 2.33; H16 3.09 1.48 2.52; H17 3.90 -0.14 2.40; O18 -4.87 -0.60 1.50; Pt(s) -2.11 -0.29 0.16; Pt(s) 0.28 -1.59 -0.06; Pt(s) -0.11 1.57 -0.05; Pt(s) 2.39 0.28 0.29; Pt(s) -2.11 -3.08 0.14; Pt(s) -4.80 -2.01 0.01; Pt(s) -5.05 0.84 0.06"}}, "run_times": ["a search for a fragment's poses with the learned potential PET-MAD (93 atoms): 1,245 s on 16 vCPUs (AMD EPYC).", "a search for a step's saddles with the learned potential PET-MAD (94 atoms): 1,636 s on 16 vCPUs (AMD EPYC).", "rev-vdW-DF2 search for a saddle and its ends in our DFT code, with the learned potential PET-MAD choosing the steps, 2 runs (94 atoms): 1,026 to 1,174 s each on 16 vCPUs (Intel Xeon).", "rev-vdW-DF2 relaxation of a slab in our DFT code (76 atoms): 85 s on 16 vCPUs (Intel Xeon).", "rev-vdW-DF2 single point on a slab in our DFT code, with a search for lower electronic states, 3 runs (76 to 94 atoms): 26 to 660 s each on 16 vCPUs (AMD EPYC).", "r²SCAN+rVV10 single point on a slab in our DFT code, with a search for lower electronic states, 2 runs (76 to 94 atoms): 201 to 828 s each on 16 vCPUs (AMD EPYC, Intel Xeon).", "optB88-vdW single point on a slab in our DFT code, with a search for lower electronic states, 2 runs (76 to 94 atoms): 91 to 106 s each on 16 vCPUs (AMD EPYC).", "RPBE single point on a slab in our DFT code, with a search for lower electronic states, 2 runs (76 to 94 atoms): 88 to 91 s each on 16 vCPUs (Intel Xeon).", "searches for saddles and their ends with a learned potential, and not DFT (94 atoms): 9 s on one shared H100.", "rev-vdW-DF2 force constants of an adsorbate by finite differences in our DFT code, 3 runs (94 atoms): 1,151 to 2,916 s each on 16 vCPUs (AMD EPYC, Intel Xeon)."]}